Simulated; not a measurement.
{"formula": "La4N2S3", "space_group": "C2/m", "property": "large polarons", "method": {"name": "r²SCAN+rVV10, by Fröhlich's model and Feynman's solution of it, from the band masses, the Born charges and the vibrations at Γ, with the response to a field in r²SCAN", "program": "dft", "known_error": "In our tests on six simple semiconductors and halides, the electrons' coupling lay within 20% of the value that follows from measurements in five (listed by Devreese, arXiv:cond-mat/0004497) and was half of it in CuCl (whose measured phonon we took from memory), and holes, edges of d or f bands and compounds of Pb, Bi or Po weren't tested."}, "notes": ["Masses are in electron masses, at the polar phonons' energy from each band edge, and α is the Fröhlich coupling. The model leaves out short-range forces, which can trap a carrier whatever its α.", "Here k is in the reciprocal vectors of the cell that is given.", "The remaining notes are on the crystal's structure and ground state.", "The gap in r²SCAN+rVV10 is typically 20 to 30% too narrow, by our tests."], "caution": "The crystal's structure or ground state is in some doubt; see the notes after the results.", "structure": {"cell": {"a": 13.697, "b": 4.08, "c": 10.652, "beta": 131.17}, "sites": [["La", "4i", 0.2555, 0, 0.3609], ["La", "4i", 0.4365, 0, 0.1384], ["N", "4i", 0.349, 0, 0.6434], ["S", "2a", 0, 0, 0], ["S", "4i", 0.1597, 0, 0.7729]], "relaxed_in": "r²SCAN+rVV10", "starting_structure": "a calculated one from the Open Quantum Materials Database"}, "values": {"electron_frohlich_coupling": 2.17, "electron_polaron_binding_meV": 103, "electron_polaron_mass_m_e": 1.8, "hole_frohlich_coupling": 2.52, "hole_polaron_binding_meV": 120, "hole_polaron_mass_m_e": 3.0, "mean_longitudinal_polar_phonon_meV": 46}, "ground_state": {"method": "r²SCAN+rVV10", "program": "dft", "energy_above_hull_meV_per_atom": 15, "magnetic_order": "none"}, "notes_on_the_results": {"notes": ["ε∞ is 5.96 and ε₀ is 17.7, and 1/ε∞ − 1/ε₀, as a mean over directions, is 0.111. The longitudinal polar modes that screen most lie between 29 and 72 meV.", "Electrons, at the zone-boundary point k = (1, 0, −1): the conductivity mass is 1.1, and α uses ⟨√m⟩² = 1.2. Summed over the polar modes, α is 2.17, and with a mean phonon of 46 meV the length √(ħ/2mω) is 8.2 Å. The polaron is bound by 103 meV, and its mass is 1.8. With the band's anisotropy, the coupling adds to the polaron's mass, to first order, as α = 2.62 would in a round band. By direction and band, the masses run from about 0.54 to 4.1 or more, so one mass stands for them only roughly.", "Holes, at the zone-boundary point k = (1, 0, −0.5): the conductivity mass is 1.6, and α uses ⟨√m⟩² = 1.7. Summed over the polar modes, α is 2.52, and with a mean phonon of 46 meV the length √(ħ/2mω) is 6.9 Å. The polaron is bound by 120 meV, and its mass is 3.0. With the band's anisotropy, the coupling adds to the polaron's mass, to first order, as α = 3.19 would in a round band. By direction and band, the masses run from about 0.69 to 7.9 or more, so one mass stands for them only roughly. The band is no ellipsoid, and by a rough estimate its warping could change the polaron's mass by a tenth to a fifth.", "Each band within 0.12 eV of an edge is calculated out to 0.4 Å⁻¹ from it, and interpolated smoothly between the calculated directions. The conductivity mass is from the carriers' mean squared speed in those bands, by Boltzmann's weights. Their kT is set to two fifths of the phonons' energy, so that a parabolic band's current would be carried at that energy.", "For the coupling and the range of masses, a band is taken as a parabola in each direction, which understates α and the polaron's mass where it flattens further out. Where it doesn't reach the phonons' energy, the parabola is fitted where it comes nearest to that, and is rough. In the coupling, a split-off band counts by its Boltzmann factor at 300 K, or is left out if it's over 0.04 eV away and flat in some direction. A polaron's mass is the conductivity mass times the factor that Feynman's whole solution gives for the ellipsoid that best fits its band.", "The remaining notes are on the crystal's structure and ground state.", "The crystal lies 15 meV per atom above another structure of this formula, one from the Materials Project in space group Pnnm."]}, "run_times": {"this_property": ["r²SCAN+rVV10 finite-difference Γ-point phonons with their ground state (9 atoms, 81 k-points): 80 s on 16 vCPUs (Intel Xeon).", "r²SCAN DFPT permittivity and Born charges with their ground state (9 atoms, 81 k-points, further k-points of its own for the field's response): 30 s on 16 vCPUs (Intel Xeon).", "r²SCAN+rVV10 single point with band energies, 2 runs (9 atoms, 48 k-points, bands at 105 k-points): 5 to 11 s each on 16 vCPUs.", "r²SCAN+rVV10 single point with band energies (9 atoms, 48 k-points, bands at 23 k-points): 21 s on 4 vCPUs (Intel Xeon).", "r²SCAN+rVV10 single point with band energies (9 atoms, 48 k-points, bands at 169 k-points): 21 s on 4 vCPUs (Intel Xeon).", "Together these used 36 vCPU-minutes."]}}